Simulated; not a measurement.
{"material": "amorphous Ge₀.₇Si₀.₃O₁.₇₁N₀.₁₉ on 4H-SiC", "family": "amorphous insulators on GaN and silicon carbide", "design": {"channel": "4H-SiC", "host": "Ge", "guest": "Si", "share": 0.3, "nitrogen": 0.1}, "what": "one cell of amorphous Ge₀.₇Si₀.₃O₁.₇₁N₀.₁₉", "formula": "Ge28N8O68Si12", "method": "Quenched from the melt with the learned potential PET-MAD, which also gave the vibrations, and relaxed with its cell in r²SCAN (our DFT code). The gap with vibrations is from one snapshot, so its difference from the gap at rest is noisy. A gap is at Γ. It passes over one filled level for every 20 anions, and up to as many empty ones that are spread over fewer than ten atoms. The optical permittivity is from r²SCAN in VASP.", "check_against_measurements": {"summary": "Barriers for holes were compared with 18 photoemission values from three groups, mostly of simple oxides on GaN. A change of insulator within one group's values was 0.63 eV off, against 1.03 eV for predicting no change, but among the metal oxides alone it was hardly better than predicting no change. Barriers for electrons failed the same check (1.6 eV off, no better than no change), and oxynitrides, the interface's own dipole and the other properties are unchecked.", "properties": {"barrier for holes": {"bar": "missed, with an error in a change of 0.63 eV, where 0.5 was allowed and predicting no change gives 1.03", "least_change_taken_as_resolved": "0.65 eV"}}, "failed": {"barrier for electrons": "an error in a change of 1.63 eV, against a bar of 0.50 and 1.60 for predicting no change"}}, "known_limit": "Against 12 measured cases on GaN and SiC, ten of this method's conduction edges were within about 0.8 eV, as often high as low. MgO's was about 3 eV too low, and that of an oxide of Al and Ti 1.5 eV too high. So a change in the barrier for electrons between insulators was no better than predicting none.", "caveats": ["By our own rule, a cell is partly crystallised if its cations' strongest Bragg peak is over half a perfect crystal's. Glassy ones have 0.15 to 0.4 of it, and some lie between.", "The hybrid's gaps of these glasses can miss those of real films by about 2 eV either way. Silica's is 9.9 eV against a measured 8.9 (Afanas'ev and Stesmans, 2000), and MgO's barriers on GaN are 2.3 eV for holes and 0.1 for electrons, against a measured 1.2 and 2.8 (Supardan and colleagues, 2019)."], "quench_ps": 14.7, "partly_crystallised": false, "density_g_cm3": 3.492, "optical_permittivity_zz": 2.692, "gap_ev": {"r2scan": 3.467, "hse06": 4.554, "dielectric_dependent_pbe0": 6.501, "dielectric_dependent_pbe0_with_vibrations": 6.298}, "cations": {"Ge": {"anions_around": 3.964, "median_bond_angstrom": 1.758}, "Si": {"anions_around": 4.0, "median_bond_angstrom": 1.624}}, "largest_force_left_ev_angstrom": 0.048, "structure_from_learned_potential": {"lattice_angstrom": [[11.923, 0.0, 0.0], [0.0, 11.923, 0.0], [0.0, 0.0, 11.923]], "sites_fractional": [["N", 0.757, 0.8102, 0.1529], ["O", 0.2619, 0.9382, 0.83], ["N", 0.6936, 0.9892, 0.5089], ["O", 0.3048, 0.9996, 0.3722], ["O", 0.7279, 0.3824, 0.0847], ["O", 0.5661, 0.7675, 0.2731], ["O", 0.0973, 0.043, 0.7292], ["Si", 0.3579, 0.6913, 0.7879], ["O", 0.9208, 0.0295, 0.8725], ["O", 0.6503, 0.8051, 0.6454], ["O", 0.4093, 0.5706, 0.819], ["N", 0.5352, 0.1666, 0.8177], ["O", 0.015, 0.3542, 0.5453], ["O", 0.3677, 0.1374, 0.9748], ["Ge", 0.8917, 0.281, 0.8706], ["O", 0.0482, 0.009, 0.0742], ["Si", 0.7227, 0.7049, 0.5881], ["Ge", 0.1747, 0.8351, 0.8862], ["O", 0.18, 0.6283, 0.1387], ["O", 0.0962, 0.5619, 0.9294], ["O", 0.3559, 0.3363, 0.8195], ["Si", 0.2308, 0.0197, 0.7249], ["Si", 0.5609, 0.7235, 0.4002], ["Ge", 0.0649, 0.5547, 0.0731], ["Si", 0.5899, 0.9013, 0.5684], ["O", 0.7486, 0.2612, 0.8766], ["Ge", 0.5452, 0.8245, 0.9297], ["O", 0.8049, 0.4024, 0.3801], ["O", 0.6223, 0.9339, 0.87], ["Ge", 0.9303, 0.0687, 0.0123], ["Ge", 0.3878, 0.1931, 0.8392], ["Ge", 0.8675, 0.7046, 0.1623], ["O", 0.9904, 0.77, 0.3936], ["O", 0.0876, 0.9599, 0.4516], ["O", 0.4508, 0.7836, 0.8253], ["O", 0.9269, 0.2747, 0.2335], ["Ge", 0.9657, 0.7084, 0.525], ["O", 0.5469, 0.3855, 0.9341], ["N", 0.9206, 0.2216, 0.0096], ["O", 0.5091, 0.26, 0.1031], ["Si", 0.6481, 0.0725, 0.3964], ["O", 0.6904, 0.0109, 0.2832], ["Ge", 0.6717, 0.4467, 0.6267], ["N", 0.0921, 0.4094, 0.1124], ["O", 0.9223, 0.5705, 0.4982], ["Ge", 0.6174, 0.2948, 0.8346], ["O", 0.2438, 0.71, 0.8592], ["O", 0.816, 0.0345, 0.0955], ["O", 0.8256, 0.632, 0.2845], ["Si", 0.081, 0.884, 0.1191], ["Ge", 0.4623, 0.439, 0.8238], ["Ge", 0.8841, 0.5237, 0.3645], ["Ge", 0.2087, 0.3548, 0.0333], ["O", 0.9133, 0.9556, 0.3039], ["O", 0.1473, 0.2886, 0.3258], ["O", 0.5134, 0.0584, 0.3899], ["O", 0.8489, 0.7533, 0.5973], ["Si", 0.6201, 0.321, 0.1533], ["O", 0.2498, 0.7816, 0.4548], ["O", 0.1472, 0.3223, 0.9032], ["Ge", 0.8271, 0.2726, 0.1242], ["Ge", 0.2304, 0.9273, 0.4719], ["O", 0.1799, 0.5534, 0.5064], ["O", 0.3684, 0.2165, 0.3813], ["O", 0.2816, 0.2647, 0.1212], ["O", 0.6081, 0.4238, 0.4975], ["Ge", 0.6057, 0.7784, 0.1334], ["Ge", 0.1389, 0.4286, 0.5771], ["O", 0.0132, 0.4876, 0.3068], ["O", 0.6824, 0.694, 0.4578], ["O", 0.9755, 0.7989, 0.1241], ["O", 0.6156, 0.7091, 0.997], ["O", 0.5161, 0.8307, 0.4763], ["Si", 0.3936, 0.1876, 0.0986], ["O", 0.2668, 0.9624, 0.6078], ["Ge", 0.2139, 0.6861, 0.5606], ["O", 0.9233, 0.5899, 0.0871], ["Si", 0.0259, 0.8947, 0.3493], ["N", 0.4462, 0.5915, 0.1661], ["O", 0.3, 0.1338, 0.7409], ["Si", 0.3951, 0.0919, 0.3345], ["O", 0.954, 0.2307, 0.7471], ["O", 0.0816, 0.7292, 0.613], ["O", 0.7264, 0.0875, 0.7234], ["O", 0.3026, 0.4682, 0.0118], ["O", 0.7933, 0.3656, 0.6428], ["Ge", 0.8017, 0.0427, 0.6054], ["O", 0.5192, 0.9779, 0.6567], ["N", 0.5795, 0.3986, 0.2702], ["Ge", 0.9085, 0.28, 0.6147], ["O", 0.135, 0.4721, 0.7167], ["Ge", 0.2755, 0.3272, 0.3875], ["O", 0.2481, 0.3419, 0.5319], ["O", 0.6745, 0.2052, 0.4186], ["O", 0.8721, 0.1575, 0.543], ["O", 0.3353, 0.4435, 0.32], ["O", 0.1746, 0.8392, 0.0321], ["Ge", 0.5965, 0.0375, 0.769], ["Ge", 0.7979, 0.9467, 0.2118], ["Ge", 0.0465, 0.358, 0.2467], ["Ge", 0.0778, 0.4425, 0.8471], ["O", 0.3976, 0.0955, 0.1978], ["Ge", 0.3126, 0.5689, 0.118], ["O", 0.9065, 0.9562, 0.665], ["N", 0.5729, 0.3934, 0.7249], ["O", 0.5118, 0.8755, 0.0679], ["O", 0.9326, 0.422, 0.8618], ["O", 0.7057, 0.2188, 0.1953], ["O", 0.0414, 0.8531, 0.8254], ["Si", 0.9901, 0.9701, 0.7712], ["Ge", 0.4686, 0.5086, 0.2917], ["O", 0.4885, 0.6075, 0.4025], ["O", 0.1198, 0.8899, 0.249], ["Ge", 0.6668, 0.3494, 0.3867], ["O", 0.3254, 0.6931, 0.6555], ["O", 0.7028, 0.5875, 0.6524]]}, "structure_after_r2scan": {"lattice_angstrom": [[11.885, -0.01, -0.219], [-0.01, 11.815, 0.243], [-0.219, 0.243, 12.102]], "sites_fractional": [["N", 0.7653, 0.8182, 0.1597], ["O", 0.2612, 0.936, 0.8355], ["N", 0.6983, 0.9859, 0.5072], ["O", 0.3171, 0.9965, 0.3835], ["O", 0.716, 0.3874, 0.0835], ["O", 0.563, 0.7675, 0.2621], ["O", 0.0865, 0.0322, 0.7324], ["Si", 0.3615, 0.6892, 0.8099], ["O", 0.9218, 0.0246, 0.8849], ["O", 0.6543, 0.7925, 0.6322], ["O", 0.4246, 0.5731, 0.8498], ["N", 0.5224, 0.1626, 0.794], ["O", 0.0136, 0.3495, 0.5497], ["O", 0.3765, 0.1492, 0.9741], ["Ge", 0.8848, 0.2813, 0.8668], ["O", 0.0577, 0.0206, 0.0805], ["Si", 0.7305, 0.7011, 0.572], ["Ge", 0.1797, 0.8332, 0.9016], ["O", 0.1722, 0.6262, 0.1249], ["O", 0.0813, 0.5634, 0.9189], ["O", 0.3519, 0.345, 0.8009], ["Si", 0.2216, 0.0209, 0.7322], ["Si", 0.56, 0.7223, 0.3889], ["Ge", 0.055, 0.555, 0.0611], ["Si", 0.5933, 0.8947, 0.5573], ["O", 0.743, 0.2486, 0.876], ["Ge", 0.5525, 0.8323, 0.9288], ["O", 0.8071, 0.4093, 0.3954], ["O", 0.6286, 0.9341, 0.8551], ["Ge", 0.9348, 0.0752, 0.0174], ["Ge", 0.3819, 0.2003, 0.8354], ["Ge", 0.8765, 0.7122, 0.1632], ["O", 0.0091, 0.7702, 0.3915], ["O", 0.0982, 0.9627, 0.4539], ["O", 0.4512, 0.7898, 0.8315], ["O", 0.9093, 0.2782, 0.2308], ["Ge", 0.9755, 0.7099, 0.5205], ["O", 0.5374, 0.3532, 0.9272], ["N", 0.9157, 0.2283, 0.0094], ["O", 0.4839, 0.2833, 0.1185], ["Si", 0.6572, 0.074, 0.3932], ["O", 0.6972, 0.0084, 0.2866], ["Ge", 0.6748, 0.442, 0.6235], ["N", 0.0762, 0.4075, 0.107], ["O", 0.9413, 0.5688, 0.4975], ["Ge", 0.6132, 0.2838, 0.823], ["O", 0.2537, 0.7075, 0.8865], ["O", 0.8234, 0.0464, 0.1039], ["O", 0.8395, 0.6349, 0.2841], ["Si", 0.092, 0.8928, 0.1258], ["Ge", 0.4655, 0.4389, 0.8238], ["Ge", 0.8947, 0.5232, 0.3678], ["Ge", 0.1902, 0.3496, 0.0328], ["O", 0.9252, 0.9619, 0.307], ["O", 0.1418, 0.28, 0.3177], ["O", 0.5221, 0.0675, 0.3836], ["O", 0.8536, 0.759, 0.5733], ["Si", 0.6094, 0.3268, 0.1539], ["O", 0.2643, 0.7854, 0.4782], ["O", 0.1348, 0.3225, 0.9004], ["Ge", 0.8125, 0.2692, 0.1163], ["Ge", 0.2406, 0.9315, 0.4853], ["O", 0.1872, 0.5565, 0.5137], ["O", 0.3651, 0.2163, 0.3802], ["O", 0.2585, 0.2469, 0.1146], ["O", 0.6038, 0.409, 0.5004], ["Ge", 0.6149, 0.7913, 0.1321], ["Ge", 0.1379, 0.4275, 0.5761], ["O", 0.0176, 0.4793, 0.3094], ["O", 0.6838, 0.6902, 0.4448], ["O", 0.9837, 0.8095, 0.129], ["O", 0.6208, 0.7166, 0.0046], ["O", 0.5197, 0.8292, 0.4621], ["Si", 0.3835, 0.1922, 0.0998], ["O", 0.2663, 0.9738, 0.6186], ["Ge", 0.218, 0.6848, 0.5761], ["O", 0.9185, 0.6027, 0.0795], ["Si", 0.04, 0.8993, 0.3508], ["N", 0.4392, 0.588, 0.159], ["O", 0.2777, 0.1417, 0.7528], ["Si", 0.3974, 0.0942, 0.3345], ["O", 0.9529, 0.2249, 0.755], ["O", 0.0851, 0.7304, 0.6183], ["O", 0.7159, 0.0959, 0.7094], ["O", 0.2892, 0.4595, 0.013], ["O", 0.788, 0.3476, 0.6444], ["Ge", 0.8008, 0.0377, 0.6104], ["O", 0.519, 0.9666, 0.6409], ["N", 0.5834, 0.4034, 0.2715], ["Ge", 0.9101, 0.2723, 0.6194], ["O", 0.131, 0.4722, 0.7126], ["Ge", 0.2681, 0.3246, 0.3838], ["O", 0.2414, 0.3395, 0.5249], ["O", 0.6926, 0.2054, 0.411], ["O", 0.8831, 0.147, 0.5515], ["O", 0.3295, 0.4414, 0.314], ["O", 0.1854, 0.8495, 0.0438], ["Ge", 0.5887, 0.0356, 0.7511], ["Ge", 0.8066, 0.9529, 0.2178], ["Ge", 0.036, 0.3533, 0.2415], ["Ge", 0.0673, 0.4448, 0.8377], ["O", 0.3934, 0.0962, 0.1995], ["Ge", 0.3045, 0.5634, 0.1114], ["O", 0.8905, 0.9433, 0.6884], ["N", 0.5817, 0.4082, 0.7319], ["O", 0.5268, 0.8937, 0.059], ["O", 0.9208, 0.4245, 0.8444], ["O", 0.6889, 0.2127, 0.1814], ["O", 0.0415, 0.8448, 0.8448], ["Si", 0.9839, 0.9611, 0.7868], ["Ge", 0.4648, 0.5069, 0.2862], ["O", 0.487, 0.6056, 0.3931], ["O", 0.1325, 0.897, 0.2544], ["Ge", 0.6705, 0.3522, 0.3891], ["O", 0.3215, 0.681, 0.6814], ["O", 0.7262, 0.5791, 0.6352]]}, "run_times": ["r²SCAN and HSE06 on the channel's crystal in our DFT code (8 atoms): 8 s on 16 vCPUs (Intel Xeon).", "melt, quench and vibrations of the glass with PET-MAD, 6 runs (116 atoms): 2,168 to 2,558 s each on 4 vCPUs (AMD EPYC).", "r²SCAN relaxation of the glass in our DFT code, 5 runs (116 atoms): 265 to 1,025 s each on 16 vCPUs (Intel Xeon).", "levels of the glass in our DFT code, once with HSE06 and twice with dielectric-dependent PBE0, 5 runs (116 atoms): 585 to 1,162 s each on 16 vCPUs (Intel Xeon).", "r²SCAN relaxation of the glass in our DFT code, with no result: 344 s on 16 vCPUs (Intel Xeon).", "melt and quench of the insulator on the channel with PET-MAD, 10 runs (287 atoms): 1,074 to 1,807 s each on 16 vCPUs (AMD EPYC, Intel Xeon).", "r²SCAN relaxation of the stack in our DFT code, 10 runs (383 atoms): 237 to 685 s each on 16 vCPUs (Intel Xeon)."]}